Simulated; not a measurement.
{"formula": "SiC", "space_group": "R3m", "property": "large polarons", "method": {"name": "r²SCAN, by Fröhlich's model and Feynman's solution of it, from the band masses, the Born charges and the vibrations at Γ", "program": "dft", "known_error": "In our tests on six simple semiconductors and halides, the electrons' coupling lay within 20% of the value that follows from measurements in five (listed by Devreese, arXiv:cond-mat/0004497) and was half of it in CuCl (whose measured phonon we took from memory), and holes, edges of d or f bands and compounds of Pb, Bi or Po weren't tested."}, "notes": ["Masses are in electron masses, at the polar phonons' energy from each band edge, and α is the Fröhlich coupling. The model leaves out short-range forces, which can trap a carrier whatever its α.", "Here k is in the reciprocal vectors of the cell that is given.", "The remaining notes are on the crystal's structure and ground state.", "The gap in r²SCAN is typically 20 to 30% too narrow, by our tests."], "structure": {"cell": {"a": 3.078, "c": 83.093}, "sites": [["Si", "3a", 0, 0, 0], ["Si", "3a", 0, 0, 0.0606], ["Si", "3a", 0, 0, 0.1213], ["Si", "3a", 0, 0, 0.2424], ["Si", "3a", 0, 0, 0.3031], ["Si", "3a", 0, 0, 0.4243], ["Si", "3a", 0, 0, 0.5152], ["Si", "3a", 0, 0, 0.6061], ["Si", "3a", 0, 0, 0.697], ["Si", "3a", 0, 0, 0.8182], ["Si", "3a", 0, 0, 0.8788], ["C", "3a", 0, 0, 0.0227], ["C", "3a", 0, 0, 0.0833], ["C", "3a", 0, 0, 0.144], ["C", "3a", 0, 0, 0.2652], ["C", "3a", 0, 0, 0.3258], ["C", "3a", 0, 0, 0.4471], ["C", "3a", 0, 0, 0.538], ["C", "3a", 0, 0, 0.6289], ["C", "3a", 0, 0, 0.7198], ["C", "3a", 0, 0, 0.8409], ["C", "3a", 0, 0, 0.9016]], "relaxed_in": "r²SCAN", "starting_structure": "a calculated one from the Materials Project"}, "values": {"electron_frohlich_coupling": 0.404, "electron_polaron_binding_meV": 49, "electron_polaron_mass_m_e": 0.57, "hole_frohlich_coupling": 0.678, "hole_polaron_binding_meV": 83, "hole_polaron_mass_m_e": null, "mean_longitudinal_polar_phonon_meV": 121}, "ground_state": {"method": "r²SCAN", "program": "dft", "energy_above_hull_meV_per_atom": 0, "magnetic_order": "none"}, "notes_on_the_results": {"notes": ["ε∞ is 6.61 and ε₀ is 9.93, and 1/ε∞ − 1/ε₀, as a mean over directions, is 0.0506. The longitudinal polar modes that screen most lie at about 121 meV.", "Electrons, at the zone-boundary point k = (0, 0.5, 1): the conductivity mass is 0.52, and α uses ⟨√m⟩² = 0.57. Summed over the polar modes, α is 0.40, and with a mean phonon of 121 meV the length √(ħ/2mω) is 7.4 Å. The polaron is bound by 49.2 meV, and its mass is 0.57. With the band's anisotropy, the coupling adds to the polaron's mass, to first order, as α = 0.49 would in a round band. By direction and band, the masses run from about 0.25 to 1.8 or more, so one mass stands for them only roughly.", "Holes, at Γ: the conductivity mass is 1.6, and α uses ⟨√m⟩² = 1.6, over 3 bands. Summed over the polar modes, α is 0.68, and with a mean phonon of 121 meV the length √(ħ/2mω) is 4.4 Å. That is only a few atomic spacings, so the model's values are rough. The polaron is bound by 82.7 meV, and its mass is 1.8. By direction and band, the masses run from about 0.31 to 2.7 or more, so one mass stands for them only roughly. By another interpolation of the bands, summed over the whole zone with any other valleys, the conductivity mass is about 1.4 instead, so the polaron's mass counts as no value.", "Each band within 0.12 eV of an edge is calculated out to 0.4 Å⁻¹ from it, and interpolated smoothly between the calculated directions. The conductivity mass is from the carriers' mean squared speed in those bands, by Boltzmann's weights. Their kT is set to two fifths of the phonons' energy, so that a parabolic band's current would be carried at that energy.", "For the coupling and the range of masses, a band is taken as a parabola in each direction, which understates α and the polaron's mass where it flattens further out. Where it doesn't reach the phonons' energy, the parabola is fitted where it comes nearest to that, and is rough. In the coupling, a split-off band counts by its Boltzmann factor at 300 K, or is left out if it's over 0.04 eV away and flat in some direction. A polaron's mass is the conductivity mass times the factor that Feynman's whole solution gives for the ellipsoid that best fits its band."]}, "run_times": {"this_property": ["r²SCAN DFPT Γ-point phonons, permittivity and Born charges with their ground state (22 atoms, 64 k-points, further k-points of its own for the field's response): 52 s on 16 vCPUs (AMD EPYC).", "r²SCAN single point with band energies, 2 runs (22 atoms, 64 k-points): 11 s (bands at 56 k-points) and 12 s (bands at 98 k-points) on 16 vCPUs (AMD EPYC).", "Together these used 20 vCPU-minutes."]}}